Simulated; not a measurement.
{"material": "amorphous In₅₇Ga₄₃ oxide", "nominal_atomic_percent": {"Ga": 17.2, "In": 22.8, "O": 60.0}, "how_its_cells_were_made": "The learned potential PET-MAD-S 1.6 cooled 6 melts of about 100 atoms (starting temperature 3200 to 3400 K) at 70 to 75 K/ps, with its pressure corrected to DFT's, to 45% of their starting temperature, and then to 300 K in a few ps. VASP, in r²SCAN+rVV10 without spin, then relaxed each glass's atoms and volume at 0 K. Springs kept the hot anions from pairing. So fast a quench leaves more disorder than a real glass has, and the composition may really crystallise or unmix.", "cells": 6, "density": {"method": "The volume that VASP's r²SCAN+rVV10 gave after the learned potential's quench.", "known_error": "It was 4% from the measured density (root mean square) in 45 oxide glasses and dense films.", "g_per_cm3": 6.22}, "thermal_conductivity": {"method": "Calculated by the harmonic theory of Allen and Feldman, in r²SCAN+rVV10 without spin, by our plane-wave PAW DFT code. That relaxed each cell's atoms again at its volume, to 0.003 eV/Å, and found its force constants by perturbation theory, at 500 eV and Γ. They were interpolated to 4×4×4 wavevectors, with the long-ranged forces of the Born charges. A mode's diffusivity sums its couplings to the others by the heat flux, and we gave that sum's delta function a Gaussian's standard deviation of 1 meV, which is four spacings of the lower half of the modes. The modes have Bose–Einstein statistics, and the structure is frozen at every temperature. Anharmonicity, the long free paths of sound waves, any electrons' heat and a film's interfaces are left out.", "known_error": "It usually reads low, and it failed its check on films. For about 55 bulk oxide glasses at room temperature, it gave a median 0.8 of the measured value, and 0.65 to 1.1 for eight in ten. About a quarter of those were measured as diffusivities, which we multiplied by our own heat capacities. For 19 oxide and nitride films the median was 0.8 too, but that range was 0.5 to 1.6, and it predicted the changes between one laboratory's films no better than assuming none. In–Zn and In–Ga–Zn oxides read 0.45 to 0.75, and no oxide of Hf or Zr could be checked. Other temperatures are nearly unchecked, and the cold values can be much lower still, as Si₃N₄'s was at 100 K.", "numerical_tests": "In tests on three to fourteen oxide cells each, other k-points, a higher cutoff or HSE06 moved the value at 300 K by under 2%. Twice the atoms moved Al₂O₃'s by 2%, and SiO₂'s by −1 ± 8%. VASP's force constants, with our own sum, agreed within 3% in two cells.", "at_300_k_w_per_m_k": 0.8, "its_standard_error_over_the_cells": 0.01, "by_cell_at_300_k_w_per_m_k": {"1": 0.776, "2": 0.766, "3": 0.805, "4": 0.821, "5": 0.79, "6": 0.842}, "thermal_diffusivity_at_300_k_mm2_per_s": 0.319, "by_temperature_w_per_m_k": {"100 K": 0.455, "150 K": 0.596, "200 K": 0.691, "250 K": 0.755, "300 K": 0.8, "400 K": 0.855, "500 K": 0.884, "600 K": 0.902}}, "minimum_thermal_conductivity": {"method": "Cahill and Pohl's formula, for comparison, with the speeds of sound from Voigt's averages of VASP's r²SCAN+rVV10 elastic constants. For those a learned potential proposed how the ions follow a strain.", "known_error": "For about 75 oxides and nitrides, the value at 300 K was a median 1.0 times the measured one, and 0.7 to 1.6 for eight in ten. Such cells' Young's moduli average about a fifth under the measured ones, so the speeds are probably a tenth low.", "longitudinal_and_transverse_speeds_km_per_s": [5.15, 2.63], "at_300_k_w_per_m_k": 0.94, "at_high_temperature_w_per_m_k": 1.1}, "thermodynamics": {"method": "Our harmonic sums over the same r²SCAN+rVV10 modes of our DFT code, at constant volume.", "known_error": "They weren't checked against measurements. They leave out anharmonicity, expansion, the glass transition and the configurational entropy.", "heat_capacity_j_per_g_k": {"100 K": 0.178, "150 K": 0.26, "200 K": 0.323, "250 K": 0.369, "300 K": 0.403, "400 K": 0.446, "500 K": 0.47, "600 K": 0.484}, "vibrational_entropy_at_300_k_j_per_k_and_mole_of_atoms": 21.1, "zero_point_energy_mev_per_atom": 64.7}, "vibrations": {"method": "Our sums over the same harmonic r²SCAN+rVV10 modes and Allen–Feldman diffusivities of our DFT code, with the cells pooled. A participation ratio is 1 where all atoms share a mode's energy equally.", "known_error": "They weren't checked against measurements. In four cells of various glasses, VASP's wavenumbers agreed within about 5 cm⁻¹ (root mean square). So small a cell describes the lowest band poorly, and overstates a localised mode's participation ratio.", "columns": ["per cent of the modes", "their mean diffusivity in mm²/s", "per cent of the conductivity at 300 K", "their mean participation ratio at Γ", "per cent of the infrared intensity at Γ, by the Born charges of every cell"], "by_wavenumber_per_cm": {"0 to 50": [1.6, 0.945, 6.2, 0.2, 0.2], "50 to 100": [8.7, 0.495, 17.2, 0.28, 1.1], "100 to 150": [11.5, 0.417, 18.9, 0.33, 1.9], "150 to 200": [10.2, 0.377, 14.7, 0.38, 4.3], "200 to 250": [9.0, 0.317, 10.5, 0.4, 5.7], "250 to 300": [7.9, 0.245, 6.8, 0.38, 7.0], "300 to 350": [6.6, 0.219, 4.9, 0.31, 9.2], "350 to 400": [5.9, 0.211, 3.9, 0.25, 10.3], "400 to 450": [5.2, 0.219, 3.3, 0.22, 13.2], "450 to 500": [5.7, 0.233, 3.5, 0.23, 14.6], "500 to 550": [6.2, 0.226, 3.5, 0.25, 10.6], "550 to 600": [5.6, 0.215, 2.7, 0.23, 6.7], "600 to 650": [5.3, 0.187, 2.0, 0.2, 5.5], "650 to 700": [4.7, 0.138, 1.2, 0.14, 4.7], "700 to 750": [3.8, 0.098, 0.6, 0.1, 3.2], "750 to 800": [1.7, 0.049, 0.1, 0.05, 1.3], "800 to 850": [0.4, 0.006, 0.0, 0.02, 0.3], "850 to 900": [0.1, 0.005, 0.0, 0.01, 0.2]}}, "dielectric_response": {"method": "Perturbation theory in r²SCAN+rVV10 by our DFT code, on a shifted 2×2×2 mesh, with the ions' part from the harmonic modes at Γ. One soft mode can dominate that part in a cell, so these are medians over every cell.", "known_error": "These weren't themselves checked against measurements. In 356 oxide cells both constants were a median 2% above those of a method in VASP, whose static constant erred by about 25% against measured oxides. That one was 1.6 to 1.8 times too high for five of nine films with much La or Zr, and only 0.4 to 0.6 of the four highest measured constants, those of Nb₂O₅, SrTa₂O₆, LaLuO₃ and a bismuth borate.", "electronic_dielectric_constant": 4.13, "static_dielectric_constant": 14.3, "mean_born_charges_e": {"Ga": 2.97, "In": 3.25, "O": -2.08}}, "run_times": ["r²SCAN+rVV10 relaxation, perturbation theory with a field and Allen–Feldman sums in our DFT code, 6 runs (100 atoms): 485 to 761 s each on 16 vCPUs (AMD EPYC, Intel Xeon)."]}